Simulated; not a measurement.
{"formula": "AgTa3S6", "space_group": "P6_3/mcm", "property": "relaxed structure and formation energy", "method": {"name": "r²SCAN", "program": "dft", "known_error": "On compounds other than oxides and halides in our tests, it missed measured formation enthalpies by 0.06 eV per atom and volumes by 1.6% on average. Its competing phases and elements may have used any of our builds. Put on one zero, their energies agreed within 0.13 meV per atom in nine of ten, but about one magnetic run in fifty ended in another state."}, "notes": ["A learned potential took the relaxation's first steps, and DFT finished it. No distortion of lower symmetry was looked for, except any that an order of spins or orbitals brings, so the crystal may be unstable against one.", "The values with spin–orbit coupling rest on a further run, with no atom moved. All the others leave it out.", "The hull is built from a list of measured and predicted phases of these elements, in the same method. Most of those were relaxed by a learned potential and then loosely by DFT, which in a few left the potential's cell as it was.", "In our tests the cohesive energies of 22 transition metals missed by 0.4 eV per atom on average, and a compound carries its elements' errors in proportion.", "The states at the Fermi level are averaged over about 0.1 eV.", "A label such as Ta1 counts that element's sites, in the structure's order.", "The formation energy is relative to fcc Ag, bcc Ta and orthorhombic S₈.", "Our list of phases has no other structure of this formula, so none was compared."], "values": {"formation_energy_eV_per_atom": -1.089, "energy_above_hull_meV_per_atom": 8, "cohesive_energy_eV_per_atom": 5.53, "band_gap_eV": 0.0, "states_at_fermi_level_per_eV_per_atom": 0.46, "unenhanced_sommerfeld_coefficient_mJ_per_K2_per_mol_of_atoms": 1.08, "density_g_per_cm3": 7.06, "volume_Å3_per_atom": 19.83, "magnetic_order": "none", "formation_energy_with_spin_orbit_eV_per_atom": -1.085, "band_gap_with_spin_orbit_eV": 0.0, "states_at_fermi_level_with_spin_orbit_per_eV_per_atom": 0.45, "dimensions_of_bonding": 3, "is_polar": false, "nearest_neighbours_Å": {"Ta–S": 2.47, "Ag–S": 2.69}, "neighbours": {"Ag": "6 S at 2.69 Å [AgS₆ octahedron, angles 78 to 102°]", "Ta1": "6 S at 2.50 Å and 6 Ta at 3.36 Å [TaS₆ trigonal prism]", "Ta2": "6 S at 2.47 Å and 6 Ta at 3.36 Å [TaS₆ trigonal prism]", "S": "3 Ta (2 at 2.47 and 1 at 2.50 Å) and 1 Ag at 2.69 Å"}, "shortest_distances_of_other_pairs_Å": {"Ag–Ta": 3.38}, "lowest_mixture_of_other_formulas": [{"formula": "AgTa4S8", "space_group": "P6_3/mmc", "share_of_atoms": 0.975, "formation_energy_eV_per_atom": -1.124, "structure_is_by_analogy": true}, {"formula": "Ag", "share_of_atoms": 0.025}], "energy_above_that_mixture_meV_per_atom": 8}, "structure": {"cell": {"a": 5.819, "c": 13.523}, "sites": [["Ag", "2b", 0, 0, 0], ["Ta", "2a", 0, 0, 0.25], ["Ta", "4c", "1/3", "2/3", 0.25], ["S", "12k", 0.3379, 0, 0.1361]], "relaxed_in": "r²SCAN", "before_relaxation": {"source": "a guess, made by putting other elements into another crystal's structure, and relaxing or resizing it with learned potentials", "space_group": "P6_3/mcm", "cell": {"a": 5.822, "c": 13.627}, "sites": [["Ag", "2b", 0, 0, 0], ["Ta", "2a", 0, 0, 0.25], ["Ta", "4c", "1/3", "2/3", 0.25], ["S", "12k", 0.3375, 0, 0.137]]}}, "notes_on_the_results": {"notes": ["Through its 6 S, Ag shares faces with 2 Ta, and corners with 12 Ta. Through its 6 S, Ta1 shares faces with 2 Ag, and edges with 6 Ta. Through its 6 S, Ta2 shares edges with 6 Ta, and corners with 6 Ag.", "The relaxed crystal is itself among the listed phases, one built by analogy with a form of PbTa₃S₆.", "No lower state came from starting with parallel or opposed spins. The first, coarse run had moments, which died in the relaxation."]}, "run_times": {"relaxation_and_ground_state": ["The learned potential PET-MAD, first guess at the structure, which DFT may not use (20 atoms): 14 s on 4 vCPUs (AMD EPYC).", "r²SCAN single point, 2 runs (20 atoms): 6 s (108 k-points, light settings) and 10 s (32 k-points, spin-polarised) on 4 vCPUs (AMD EPYC).", "r²SCAN single point, 10 runs: from 8 s (20 atoms, 108 k-points, spin-polarised, light settings) to 53 s (40 atoms, 54 k-points, spin-polarised, light settings) on 16 vCPUs (AMD EPYC), summing to 2.5 min.", "r²SCAN relaxation, 2 runs (20 atoms, 147 k-points, spin-polarised, 5 steps): 22 to 25 s each on 16 vCPUs (AMD EPYC).", "r²SCAN single point with band energies (20 atoms, 147 k-points, bands at 72 k-points): 14 s on 16 vCPUs (AMD EPYC).", "r²SCAN single point with density of states (20 atoms, 75 k-points, 600-point k-mesh for the density of states): 12 s on 16 vCPUs (AMD EPYC).", "r²SCAN+SOC single point with density of states (20 atoms, 75 k-points, 600-point k-mesh for the density of states): 32 s on 16 vCPUs (AMD EPYC).", "Together these used 70 vCPU-minutes."]}}